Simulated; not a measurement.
{"formula": "BaAs2", "space_group": "Pc", "property": "point defect", "of": {"defect": "Te on As's site", "site": ["As", "2a", 0.898, 0.3467, 0.7138]}, "method": {"name": "HSE06 supercell at one k-point, with the atoms held where r²SCAN+rVV10 left them after a search in PBEsol, and corrected for its size", "program": "VASP 6.6.1, with our DFT code for the band gap and the permittivities, and pydefect 0.10.1 for the correction", "known_error": "Twenty donors' levels were 0.13 eV from measured ones on average, but the eight deeper than 0.1 eV were 0.3 off and the worst 1.2."}, "notes": ["Only the nearest neighbours are listed, so longer bonds may be left out."], "caution": "Some of these results are doubtful; see the notes after them.", "structure": {"cell": {"a": 6.58, "b": 12.606, "c": 8.099, "beta": 127.96}, "sites": [["Ba", "2a", 0, 0.0771, 0], ["Ba", "2a", 0.2791, 0.2741, 0.5697], ["Ba", "2a", 0.5516, 0.4163, 0.2027], ["As", "2a", 0.1051, 0.4885, 0.2394], ["As", "2a", 0.4305, 0.0777, 0.9055], ["As", "2a", 0.5727, 0.1083, 0.4622], ["As", "2a", 0.7189, 0.155, 0.2526], ["As", "2a", 0.8529, 0.3439, 1.0026], ["As", "2a", 0.898, 0.3467, 0.7138]], "relaxed_in": "r²SCAN+rVV10", "starting_structure": "a measured one from the Crystallography Open Database"}, "values": {"host_band_gap_eV": 0.82, "stable_charges": [1, 0, -1], "transition_levels": [{"charges": "+1/0", "above_valence_band_eV": 0.65, "below_conduction_band_eV": 0.17}, {"charges": "0/-1", "above_valence_band_eV": 0.65, "below_conduction_band_eV": 0.17}]}, "ground_state": {"method": "r²SCAN+rVV10", "program": "our DFT code", "energy_above_hull_meV_per_atom": 0, "magnetic_order": "none"}, "notes_on_the_results": {"notes": ["Charges from +1 to −3 were calculated, in a supercell of 54 atoms whose images lie 10.4 Å apart. There, at one mean-value k-point, away from Γ, VASP relaxed 22 defect structures with PBEsol, and then, with r²SCAN+rVV10, the best at each charge that the defect held. A relaxation stops, often at its first step in the second functional, once it is predicted to gain under 4 meV more in the first or 8 meV in the second, and that gain is counted. One that runs out of steps may have up to 50 meV left. The size correction (after Kumagai and Oba) uses a static permittivity of 16 to 22 by axis. Of three sites it is on the one that is lowest at a charge of +1, by 0.01 and 0.30 eV in PBEsol. Its other charges were started only there, and on another site its levels may differ. Of the six sites that As has, only three were calculated.", "VASP then ran HSE06 on four of the defect's structures and on the perfect cell, with the atoms held. Those are the states that were stable in r²SCAN or might become so, and the hybrid hasn't tested any other charge. The valence-band top is the perfect cell's highest level, moved by r²SCAN's step from its k-point to the true top, and the gap of 0.8 eV is HSE06's by our DFT code.", "As the Fermi level rises through the gap, the defect's charge goes from +1 to 0, then −1. (+1/0) lies 0.65 eV above the valence-band top and 0.17 eV below the conduction-band bottom. (0/−1) lies 0.65 eV above the valence-band top and 0.17 eV below the conduction-band bottom.", "Counting from the valence-band top, the study from r²SCAN+rVV10's energies, in the same gap, has (+1/0) at 0.58 eV; (0/−1) at 0.62 eV.", "At a charge of +1, it has 2 As at 2.64 to 2.86 Å, where As had 2 As at 2.42 to 2.53 Å. At a charge of 0, with one unpaired electron and 54% of the atoms' spin on one As and one Te, it has 3 As at 2.73 to 3.31 Å, where As had 2 As at 2.42 to 2.53 Å, and lies 0.3 Å off the site. At a charge of −1, it has 3 As at 2.72 to 3.17 Å, where As had 2 As at 2.42 to 2.53 Å, and lies 0.6 Å off the site.", "The charge 0 is stable by only 0.01 eV, which is within this method's error, so it may not be stable at all.", "The remaining notes are on the crystal's structure and ground state.", "At its size, the gap in r²SCAN+rVV10 is typically 20 to 40% too narrow, by our tests, and can be under half the real one."]}, "run_times": {"this_property": ["Our DFT code, r²SCAN single point (18 atoms, 18 k-points): 29 s on 4 vCPUs (AMD EPYC).", "Our DFT code, r²SCAN single point (18 atoms, 80 k-points): 26 s on 16 vCPUs (AMD EPYC).", "Our DFT code, r²SCAN single point with band energies, 2 runs (18 atoms, 48 k-points): 47 s (bands at 21 k-points) and 56 s (bands at 108 k-points) on 16 vCPUs (AMD EPYC).", "Our DFT code, r²SCAN single point with band energies (18 atoms, 40 k-points, bands at 4 k-points): 43 s on 4 vCPUs (AMD EPYC).", "Our DFT code, HSE06 single point with band energies (18 atoms, 32 k-points, bands at 5 k-points): 5.3 min on 32 vCPUs (AMD EPYC).", "Our DFT code, r²SCAN DFPT Γ-point phonons, permittivity and Born charges with their ground state (18 atoms, 80 k-points, 196-point k-mesh for the density and further k-points of its own for the field's response): 11 min on 16 vCPUs (AMD EPYC).", "pydefect, finite-size charge corrections, 27 runs: 2 to 4 s each on 4 vCPUs (AMD EPYC), summing to 63 s.", "Its runs, timed or not, include those on the perfect crystal, and the semilocal search for the defect's structures."]}}